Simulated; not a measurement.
{"formula": "CsMnBr3", "space_group": "P6_3/mmc", "property": "magnetic ground state among collinear orders", "method": {"name": "r²SCAN+U+rVV10 (U = 1.7 eV on Mn)", "program": "dft", "known_error": "On oxides and halides with a U in our tests, it told rightly whether a magnet has a net moment or is an antiferromagnet in 158 of 184, missed measured ordered moments by 0.3 μB on average, and gave an order to 10 of 11 that really have none. Its competing phases and elements may have used one too. Put on one zero, their energies agreed within 0.13 meV per atom in nine of ten, but about one magnetic run in fifty ended in another state."}, "notes": ["The moments are spins alone, and a site's is that within a sphere whose radius is about 0.4 of its atom's shortest bond.", "In our tests on five chlorides and bromides, the gap in r²SCAN with a U was up to 1.5 eV too narrow."], "caution": "Some of these results are doubtful; see the notes after them.", "structure": {"cell": {"a": 7.565, "c": 6.441}, "sites": [["Cs", "2c", "1/3", "2/3", 0.25], ["Mn", "2a", 0, 0, 0], ["Br", "6h", 0.8359, 0.6718, 0.25]], "relaxed_in": "r²SCAN+U+rVV10 (U = 1.7 eV on Mn)", "starting_structure": "a measured one from the Crystallography Open Database"}, "values": {"magnetic_order": "antiferromagnetic", "kind_of_order_is_decided_in_this_method": true, "net_moment_μB_per_formula_unit": 0.0, "site_moments_μB": {"Mn": [4.54, -4.54]}, "list_of_orders": [{"order": "the ground state's order (spins opposed in all of the Mn–Mn pairs at 3.24 Å and 2/3 at 7.57 Å)", "energy_meV_per_magnetic_atom": -25}, {"order": "spins opposed in all of the Mn–Mn pairs at 3.24 Å and none at 7.57 Å", "energy_meV_per_magnetic_atom": -24}, {"order": "spins opposed in half of the Mn–Mn pairs at 3.24 Å and 2/3 at 7.57 Å", "energy_meV_per_magnetic_atom": -13.5}, {"order": "spins opposed in half of the Mn–Mn pairs at 3.24 Å and none at 7.57 Å", "energy_meV_per_magnetic_atom": -12.7}, {"order": "parallel spins", "energy_meV_per_magnetic_atom": 0}]}, "measured": ["The measured magnetic order is antiferromagnetic, in a 120° triangular pattern, by neutron scattering, at low temperature (quoted by Collins and Petrenko, arXiv:cond-mat/9706153, 1997).", "The measured ordered moment of its Mn atoms is 3.3 μB, extrapolated to 0 K, by neutron scattering (quoted by Collins and Petrenko, arXiv:cond-mat/9706153, 1997).", "A real order can be non-collinear, or repeat over a longer distance than any of the few arrangements that are calculated.", "An ordered moment that is measured by neutrons includes the orbital part, and in an antiferromagnet is lowered by zero-point fluctuations of the spins, while a calculated one is the spin within a sphere."], "ground_state": {"method": "r²SCAN+U+rVV10", "program": "dft", "energy_above_hull_meV_per_atom": 0}, "notes_on_the_results": {"notes": ["By their coarse meshes of k-points, the list's energies can be several meV off.", "Spins are opposed in all of the Mn–Mn pairs at 3.22 Å. The spins form alternating (102) layers, 2.9 Å apart.", "This is the lowest state found from six collinear starts. The list's distances and energies, per Mn, are from rougher runs with fewer k-points, on the structure relaxed from parallel spins. With the two compared states relaxed and with the full k-points, this state lies 25 meV per Mn below parallel spins. The list leaves out further states, from −1.3 up."]}}